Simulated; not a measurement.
{"formula": "Ca3Ta4O12F2", "space_group": "R-3m", "property": "effective masses", "method": {"name": "r²SCAN without spin–orbit coupling or phonons, as the bare bands' conductivity masses, averaged over each edge's carriers at 300 K", "program": "The DFT code and BoltzTraP2 26.3.1", "known_error": "In our tests against HSE06 with spin–orbit coupling, r²SCAN's mean masses were 8% off for the electrons of 12 semiconductors and 13% off for the holes of nine, which were mostly too light."}, "notes": ["A carrier's mass is the harmonic mean over directions.", "The distance to the next band is the least at one k-point, among the states within 0.1 eV of the edge.", "Spin–orbit coupling on its heavy atoms can change the masses markedly.", "Values are capped at 50 mₑ. A heavier mass is only rough, and the interpolation's noise can make it far too light.", "Coordinates of k are in the reciprocal axes of the conventional cell.", "The remaining notes are on the crystal's structure and ground state.", "In a wide-gap oxide of Ti, V, Nb, Ta, Mo or W, the gap in r²SCAN is typically 0 to 15% below the measured edge of absorption, by our tests."], "caution": "The crystal's structure or ground state is in some doubt; see the notes after the results.", "values": {"electron_mass_mₑ": 0.91, "electron_masses_by_direction_mₑ": {"in the ab plane": 1.1, "along c": 0.68}, "electron_density_of_states_mass_mₑ": 1.4, "effective_density_of_conduction_states_at_300_K_per_cm3": 4e+19, "conduction_bottom_at": "Γ", "distance_to_the_next_conduction_band_eV": 0.0, "hole_mass_mₑ": 2.8, "hole_masses_by_direction_mₑ": {"in the ab plane": 1.9, "along c": "over 50"}, "hole_density_of_states_mass_mₑ": 8.6, "effective_density_of_valence_states_at_300_K_per_cm3": 6.3e+20, "valence_top_at": "near k = (0.34, 0.34, 0)", "distance_to_the_next_valence_band_eV": 0.05}, "structure": {"cell": {"a": 7.422, "c": 17.81}, "sites": [["Ca", "9d", 0.5, 0, 0.5], ["Ta", "3b", 0, 0, 0.5], ["Ta", "9e", 0.5, 0, 0], ["O", "18h", 0.1236, 0.8764, 0.6913], ["O", "18h", 0.1302, 0.8698, 0.4415], ["F", "6c", 0, 0, 0.138]], "relaxed_in": "r²SCAN", "starting_structure": "a calculated one from the Materials Project"}, "ground_state": {"method": "r²SCAN", "program": "dft", "energy_above_hull_meV_per_atom": 21, "magnetic_order": "none"}, "notes_on_the_results": {"notes": ["Two bands meet at the conduction bottom.", "Holes, whose edge lies at a point near k = (0.34, 0.34, 0): 1.90 mₑ in the ab plane and 110 along c, with a harmonic mean of 2.82. Their density-of-states mass, with all bands and valleys, is 8.57 mₑ. At the edge's own wavevector, the next band lies 0.37 eV lower. Among the states within 0.1 eV of the edge, that vertical distance falls to about 0.05 eV.", "The remaining notes are on the crystal's structure and ground state.", "Another structure of this formula, one from the Materials Project in space group P4_332, lies 18 meV per atom below the crystal."]}, "run_times": {"this_property": ["r²SCAN single point with band energies, 5 runs (21 atoms, 50 k-points): from 7 s (bands at 32 k-points) to 34 s (bands at 320 k-points) on 16 vCPUs (AMD EPYC), summing to 2.0 min.", "BoltzTraP2, band interpolation and Boltzmann transport (21 atoms, 8 bands, 440 irreducible k-points): 6 s on 4 vCPUs (AMD EPYC).", "Together these used 33 vCPU-minutes."]}}